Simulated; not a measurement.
{"formula": "LaMnAsO", "space_group": "P4/nmm", "property": "altermagnetism and spin splitting", "method": {"name": "r²SCAN", "program": "dft", "known_error": "Its classing of a given order agreed with a second analysis for all 137 antiferromagnets in our tests, so it is as sure as the calculated order and structure."}, "notes": ["In the calculated order, spins are opposed in all of the Mn–Mn pairs at 2.91 Å and in none at 4.12 Å. The real crystal's pattern can be another.", "The remaining notes are on the crystal's structure and ground state.", "r²SCAN can choose the wrong magnetic order, or give one to a crystal that really has none."], "caution": "The crystal's structure or ground state is in some doubt; see the notes after the results.", "values": {"is_altermagnet": false, "largest_spin_moment_within_a_sphere_μB": 3.91}, "measured": ["Measured: ordered moment 3.34 μB (tetragonal, powder, for Mn, 2 K, neutron diffraction).", "Measured: ordered moment 3.34 μB (ZrCuSiAs type, for Mn, neutron scattering)."], "structure": {"origin_choice": 2, "cell": {"a": 4.118, "c": 9.074}, "sites": [["La", "2c", 0.25, 0.25, 0.3675], ["Mn", "2a", 0.75, 0.25, 0], ["As", "2c", 0.25, 0.25, 0.835], ["O", "2b", 0.75, 0.25, 0.5]], "relaxed_in": "r²SCAN", "starting_structure": "a calculated one from the Open Quantum Materials Database"}, "ground_state": {"method": "r²SCAN", "program": "dft", "energy_above_hull_meV_per_atom": 0, "magnetic_order": "antiferromagnetic"}, "notes_on_the_results": {"notes": ["It isn't an altermagnet, since an inversion takes one spin's atoms to the other's, which makes the two spins' bands the same at every k-point. None of the orders that were searched is one.", "The remaining notes are on the crystal's structure and ground state.", "Without a U, the gap in r²SCAN of a compound with moments on an open d shell can be several times too narrow."]}}